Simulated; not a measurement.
{"formula": "CsAuO", "space_group": "I4/mmm", "property": "shifts of the vibrations at Γ with pressure", "method": {"name": "harmonic modes at Γ, from force constants by displacements in r²SCAN+rVV10, in cells with 2% less and more volume, with the shape and atoms relaxed", "program": "The DFT code, with our own scripts for the modes and their slopes", "known_error": "In our tests on 14 insulators without moments, half of 62 measured slopes, all under 10 cm⁻¹ per GPa, were met within 0.4, and nine in ten within 1.1."}, "notes": ["A Grüneisen parameter is −d ln ν/d ln V, and a slope is that times the frequency over the bulk modulus, both at zero pressure and 0 K.", "Under 50 cm⁻¹ neither a Grüneisen parameter nor a slope counts as a value, since a small error in the forces can change them much.", "In our tests, two codes' Grüneisen parameters differed by up to 0.15 for lines above 170 cm⁻¹, and mostly by up to 0.4 for those from 90 to 150, and none under 90 was compared. For a line near 90 cm⁻¹ that pressure softens fast, they were −5.9 and −4.4.", "Polar modes are taken at their transverse frequencies.", "The values leave out spin–orbit coupling.", "The remaining notes are on the crystal's structure and ground state.", "In our tests on compounds of Rh, Ir, Pd, Pt or Au with oxygen or a halogen, the gap in r²SCAN+rVV10 was typically 30 to 50% narrower than HSE06's, which may itself be too wide."], "caution": "The crystal's structure or ground state is in some doubt; see the notes after the results.", "structure": {"cell": {"a": 10.092, "c": 6.137}, "sites": [["Cs", "8i", 0.2981, 0, 0], ["Au", "8h", 0.3532, 0.3532, 0], ["O", "8j", 0.2163, 0.5, 0]], "relaxed_in": "r²SCAN+rVV10", "starting_structure": "a calculated one from the Materials Project"}, "values": {"highest_mode_slope_cm-1_per_GPa": 5.7, "highest_mode_gruneisen_parameter": 0.31, "least_gruneisen_parameter_of_modes_from_50_cm-1": 0.0, "modes": [{"frequency_cm-1": 30, "symmetry": "Eg", "allowed_in": "Raman", "gruneisen_parameter": null, "slope_cm-1_per_GPa": null, "kinetic_energy_and_motion": "Au 60%, Cs 34%; turns Au₄O₄ groups"}, {"frequency_cm-1": 44, "symmetry": "B1g", "allowed_in": "Raman", "gruneisen_parameter": null, "slope_cm-1_per_GPa": null, "kinetic_energy_and_motion": "Cs 84%"}, {"frequency_cm-1": 50, "symmetry": "A2g", "allowed_in": "neither Raman nor infrared", "gruneisen_parameter": null, "slope_cm-1_per_GPa": null, "kinetic_energy_and_motion": "Au 74%, Cs 16%; turns Au₄O₄ groups"}, {"frequency_cm-1": 57, "symmetry": "Eu", "allowed_in": "infrared", "gruneisen_parameter": 1.8, "slope_cm-1_per_GPa": 3.5, "kinetic_energy_and_motion": "Cs 83%, Au 16%"}, {"frequency_cm-1": 60, "symmetry": "B2g", "allowed_in": "Raman", "gruneisen_parameter": 0.0, "slope_cm-1_per_GPa": -0.1, "kinetic_energy_and_motion": "Au 66%, Cs 34%; bends Au₄O₄ groups"}, {"frequency_cm-1": 62, "symmetry": "A2g", "allowed_in": "neither Raman nor infrared", "gruneisen_parameter": 2.9, "slope_cm-1_per_GPa": 6.0, "kinetic_energy_and_motion": "Cs 84%"}, {"frequency_cm-1": 74, "symmetry": "B2u", "allowed_in": "neither Raman nor infrared", "gruneisen_parameter": 0.5, "slope_cm-1_per_GPa": 1.3, "kinetic_energy_and_motion": "Cs 91%"}, {"frequency_cm-1": 74, "symmetry": "A1g", "allowed_in": "Raman", "gruneisen_parameter": 1.3, "slope_cm-1_per_GPa": 3.2, "kinetic_energy_and_motion": "Cs 100%"}, {"frequency_cm-1": 77, "symmetry": "B1u", "allowed_in": "neither Raman nor infrared", "gruneisen_parameter": 0.5, "slope_cm-1_per_GPa": 1.2, "kinetic_energy_and_motion": "Au 100%; bends Au₄O₄ groups"}, {"frequency_cm-1": 80, "symmetry": "Eu", "allowed_in": "infrared", "gruneisen_parameter": 2.2, "slope_cm-1_per_GPa": 6.0, "kinetic_energy_and_motion": "Cs 76%, Au 23%"}, {"frequency_cm-1": 80, "symmetry": "A2u", "allowed_in": "infrared", "gruneisen_parameter": 2.6, "slope_cm-1_per_GPa": 6.9, "kinetic_energy_and_motion": "Cs 61%, Au 39%"}, {"frequency_cm-1": 82, "symmetry": "Eg", "allowed_in": "Raman", "gruneisen_parameter": 2.2, "slope_cm-1_per_GPa": 6.2, "kinetic_energy_and_motion": "Cs 65%, Au 35%"}, {"frequency_cm-1": 88, "symmetry": "B2g", "allowed_in": "Raman", "gruneisen_parameter": 2.0, "slope_cm-1_per_GPa": 6.0, "kinetic_energy_and_motion": "Cs 66%, Au 34%"}, {"frequency_cm-1": 96, "symmetry": "B1g", "allowed_in": "Raman", "gruneisen_parameter": 1.3, "slope_cm-1_per_GPa": 4.3, "kinetic_energy_and_motion": "Au 72%, Cs 16%; bends Au₄O₄ groups"}, {"frequency_cm-1": 117, "symmetry": "A1g", "allowed_in": "Raman", "gruneisen_parameter": 0.3, "slope_cm-1_per_GPa": 1.3, "kinetic_energy_and_motion": "Au 100%; bends Au₄O₄ groups"}, {"frequency_cm-1": 128, "symmetry": "Eu", "allowed_in": "infrared", "gruneisen_parameter": 0.4, "slope_cm-1_per_GPa": 1.9, "kinetic_energy_and_motion": "Au 93%; bends Au₄O₄ groups"}, {"frequency_cm-1": 159, "symmetry": "B2u", "allowed_in": "neither Raman nor infrared", "gruneisen_parameter": 2.2, "slope_cm-1_per_GPa": 11.9, "kinetic_energy_and_motion": "O 91%; bends Au₄O₄ groups"}, {"frequency_cm-1": 236, "symmetry": "Eg", "allowed_in": "Raman", "gruneisen_parameter": 0.99, "slope_cm-1_per_GPa": 7.8, "kinetic_energy_and_motion": "O 93%; bends Au₄O₄ groups"}, {"frequency_cm-1": 291, "symmetry": "A2u", "allowed_in": "infrared", "gruneisen_parameter": 0.73, "slope_cm-1_per_GPa": 7.2, "kinetic_energy_and_motion": "O 95%; bends Au₄O₄ groups"}, {"frequency_cm-1": 487, "symmetry": "A2g", "allowed_in": "neither Raman nor infrared", "gruneisen_parameter": 0.52, "slope_cm-1_per_GPa": 8.6, "kinetic_energy_and_motion": "O 88%; stretches Au–O antisymmetrically"}, {"frequency_cm-1": 501, "symmetry": "B1g", "allowed_in": "Raman", "gruneisen_parameter": 0.42, "slope_cm-1_per_GPa": 7.2, "kinetic_energy_and_motion": "O 85%; stretches Au–O"}, {"frequency_cm-1": 508, "symmetry": "Eu", "allowed_in": "infrared", "gruneisen_parameter": 0.39, "slope_cm-1_per_GPa": 6.6, "kinetic_energy_and_motion": "O 98%; stretches Au–O"}, {"frequency_cm-1": 535, "symmetry": "Eu", "allowed_in": "infrared", "gruneisen_parameter": 0.41, "slope_cm-1_per_GPa": 7.4, "kinetic_energy_and_motion": "O 91%; stretches Au–O antisymmetrically"}, {"frequency_cm-1": 538, "symmetry": "B2g", "allowed_in": "Raman", "gruneisen_parameter": 0.41, "slope_cm-1_per_GPa": 7.4, "kinetic_energy_and_motion": "O 100%; stretches Au–O"}, {"frequency_cm-1": 549, "symmetry": "A1g", "allowed_in": "Raman", "gruneisen_parameter": 0.31, "slope_cm-1_per_GPa": 5.7, "kinetic_energy_and_motion": "O 100%; stretches Au–O symmetrically"}], "bulk_modulus_GPa": 30, "percent_change_of_axes_for_1_percent_of_volume": {"a": 0.34, "c": 0.32}}, "ground_state": {"method": "r²SCAN+rVV10", "program": "dft", "energy_above_hull_meV_per_atom": 0, "magnetic_order": "none"}, "notes_on_the_results": {"notes": ["A separate calculation of its harmonic spectrum, by frozen waves, found no imaginary mode at its own wavevectors.", "The remaining notes are on the crystal's structure and ground state.", "Learned potentials relaxed some other structures of this formula and put them higher, and DFT didn't calculate them, so one may still be lower."]}, "run_times": {"this_property": ["r²SCAN+rVV10 relaxation in a fixed cell, 5 runs (12 atoms, 160 k-points): from 6 s (1 step) to 13 s (4 steps) on 16 vCPUs (AMD EPYC), summing to 49 s.", "r²SCAN+rVV10 finite-difference Γ-point phonons with their ground state, 3 runs (12 atoms, 45 k-points): 48 to 49 s each on 16 vCPUs (Intel Xeon), summing to 2.4 min.", "Together these used 52 vCPU-minutes."]}}